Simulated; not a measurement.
{"formula": "Y3SiS2", "space_group": "Immm", "property": "surface energy and work function", "of": {"face": "(0 1 1)", "terminations": ["Y, with Si at 0.84 Å beneath it as cut", "S, with Y at 0.86 Å and S at 1.71 Å beneath it as cut"]}, "method": {"name": "r²SCAN on a slab", "program": "dft", "known_error": "In our r²SCAN tests, work functions were 0.2 eV too low on average and up to 0.7 (37 faces of 16 crystals), and five elements' mean surface energies within 21% of measurement; compounds' are untested."}, "notes": ["The surface stress is rough: in our test on one face of a metal, it went from 0.8 to 1.9 N/m with the mesh and the thickness.", "The cut breaks 15.0 Y–S (2.82 to 2.85 Å) and 3.8 Y–Si (2.82 Å) bonds per nm², for the two new faces together.", "The slab's two sides differ, so its energy and stress are their means, and any pair of numbers is in the order of the terminations.", "The slab is bare and stoichiometric. A learned potential (PET-OMat) chose its cut and starting positions, from which r²SCAN relaxed it, with its middle held. A reconstruction may have been missed, and no other thickness was tried."], "values": {"mean_surface_energy_J_per_m2": 1.19, "work_function_eV": [2.84, 3.96], "mean_tensile_surface_stress_averaged_over_directions_N_per_m": 0.6, "outer_atoms_move_out_from_slab_middle_A": [{"Y": -0.19}, {"S": -0.08}]}, "structure": {"cell": {"a": 4.006, "b": 5.639, "c": 12.016}, "sites": [["Y", "2a", 0, 0, 0], ["Y", "4i", 0, 0, 0.336], ["Si", "2d", 0.5, 0, 0.5], ["S", "4j", 0.5, 0, 0.1675]], "relaxed_in": "r²SCAN", "starting_structure": "a calculated one from the Materials Project", "slab": {"atoms": 18, "thickness_A": 15.3, "surface_cell": {"a": 4.01, "b": 6.93, "gamma": 73.2}}}, "ground_state": {"method": "r²SCAN", "program": "dft", "energy_above_hull_meV_per_atom": 0, "magnetic_order": "none"}, "notes_on_the_results": {"notes": ["Another cut of this face gives 1.29 J/m²."]}, "run_times": {"this_property": ["The learned potential PET-OMat, first guess at the structure, which DFT may not use (6 atoms): 8 s on 4 vCPUs (AMD EPYC).", "The learned potential PET-OMat, screening and relaxations of candidate slabs, 3 runs (at most 112 atoms): from 18 s (1 face) to 1.9 min (14 faces) on 16 vCPUs (AMD EPYC), summing to 2.7 min.", "r²SCAN relaxation in a fixed cell, 4 runs (cell with vacuum): from 20 s (18 atoms, 63 k-points, 5 steps) to 2.4 min (36 atoms, 30 k-points, 6 steps) on 16 vCPUs (Intel Xeon), summing to 5.3 min.", "r²SCAN single point, 8 runs: from 9 s (6 atoms, 2,300 k-points) to 82 s (36 atoms, 56 k-points, cell with vacuum) on 16 vCPUs, summing to 4.5 min.", "Together these used 3.3 vCPU-hours.", "These runs were for 4 cuts of its faces together."]}}